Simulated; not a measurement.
{"formula": "Mg2AlTaN4", "space_group": "Pmn2_1", "property": "relaxed structure and formation energy", "method": {"name": "r²SCAN", "program": "dft", "known_error": "On compounds other than oxides and halides in our tests, it missed measured formation enthalpies by 0.06 eV per atom and volumes by 1.6% on average. Its competing phases and elements may have used any of our builds. Put on one zero, their energies agreed within 0.13 meV per atom in nine of ten, but about one magnetic run in fifty ended in another state."}, "notes": ["A learned potential took the relaxation's first steps, and DFT finished it. No distortion of lower symmetry was looked for, except any that an order of spins or orbitals brings, so the crystal may be unstable against one.", "The values with spin–orbit coupling rest on a further run, with no atom moved. All the others leave it out.", "The hull is built from a list of measured and predicted phases of these elements, in the same method. Most of those were relaxed by a learned potential and then loosely by DFT, which in a few left the potential's cell as it was.", "In our tests the cohesive energies of 22 transition metals missed by 0.4 eV per atom on average, and a compound carries its elements' errors in proportion.", "A label such as N1 counts that element's sites, in the structure's order.", "The formation energy is relative to hcp Mg, fcc Al, bcc Ta and N₂ molecules.", "Our list of phases has no other structure of this formula, so none was compared.", "The gap in r²SCAN is typically 20 to 30% too narrow, by our tests."], "structure": {"cell": {"a": 6.572, "b": 5.822, "c": 5.156}, "sites": [["Mg", "4b", 0.2498, 0.1669, 0], ["Al", "2a", 0, 0.3327, 0.4915], ["Ta", "2a", 0, 0.6586, 0.9934], ["N", "2a", 0, 0.3492, 0.1252], ["N", "2a", 0, 0.6388, 0.6194], ["N", "4b", 0.2466, 0.1827, 0.589]], "relaxed_in": "r²SCAN", "before_relaxation": {"source": "a calculated one from the Alexandria database", "space_group": "Pmn2_1", "cell": {"a": 6.621, "b": 5.863, "c": 5.207}, "sites": [["Mg", "4b", 0.2499, 0.1676, 0], ["Al", "2a", 0, 0.3329, 0.4921], ["Ta", "2a", 0, 0.6589, 0.9938], ["N", "2a", 0, 0.3496, 0.1267], ["N", "2a", 0, 0.6383, 0.6207], ["N", "4b", 0.2464, 0.1825, 0.5895]]}}, "values": {"formation_energy_eV_per_atom": -1.346, "energy_above_hull_meV_per_atom": 54, "cohesive_energy_eV_per_atom": 5.61, "band_gap_eV": 3.94, "gap_is_direct": false, "least_direct_gap_eV": 4.09, "density_g_per_cm3": 5.26, "volume_Å3_per_atom": 12.33, "magnetic_order": "none", "formation_energy_with_spin_orbit_eV_per_atom": -1.345, "band_gap_with_spin_orbit_eV": 3.87, "least_direct_gap_with_spin_orbit_eV": 4.01, "dimensions_of_bonding": 3, "is_polar": true, "nearest_neighbours_Å": {"Al–N": 1.89, "Ta–N": 1.93, "Mg–N": 2.06}, "neighbours": {"Mg": "4 N (1 at 2.06, 2 at 2.09 and 1 at 2.12 Å) [MgN₄ tetrahedron, angles 105 to 117°]", "Al": "4 N (1 at 1.89, 1 at 1.90 and 2 at 1.91 Å), 4 Mg (2 at 3.17 and 2 at 3.24 Å) and 4 Ta (1 at 3.19, 1 at 3.21 and 2 at 3.29 Å) [AlN₄ tetrahedron, angles 107 to 116°]", "Ta": "4 N (2 at 1.93 and 2 at 1.97 Å), 4 Al (1 at 3.19, 1 at 3.21 and 2 at 3.29 Å) and 8 Mg at 3.20 to 3.38 Å [TaN₄ tetrahedron, angles 106 to 116°]", "N1": "1 Al at 1.89 Å, 1 Ta at 1.93 Å and 2 Mg at 2.06 Å", "N2": "1 Al at 1.90 Å, 1 Ta at 1.93 Å and 2 Mg at 2.09 Å", "N3": "1 Al at 1.91 Å, 1 Ta at 1.97 Å and 2 Mg at 2.09 and 2.12 Å"}, "shortest_distances_of_other_pairs_Å": {"Mg–Mg": 3.23}, "lowest_mixture_of_other_formulas": [{"formula": "Mg2TaN3", "space_group": "C2/m", "share_of_atoms": 0.75, "formation_energy_eV_per_atom": -1.323, "structure_is_by_analogy": true}, {"formula": "AlN", "space_group": "P6_3mc", "share_of_atoms": 0.25, "formation_energy_eV_per_atom": -1.631, "structure_is_from": "the Materials Project"}], "energy_above_that_mixture_meV_per_atom": 54}, "notes_on_the_results": {"notes": ["Through its 4 N, Mg shares corners with 4 Mg (Mg–N–Mg 100 to 106°), 4 Al and 4 Ta. Through its 4 N, Al shares corners with 8 Mg and 4 Ta. Through its 4 N, Ta shares corners with 8 Mg and 4 Al.", "No moments survive from a start with parallel spins.", "The band gap is indirect, from a point near k = (0, 0, 0.43) to a point near k = (0, 0.28, 0). The least direct gap lies at a point near k = (0, 0.28, 0). Here k is in the reciprocal axes of the conventional cell."]}, "run_times": {"relaxation_and_ground_state": ["The learned potential PET-MAD, first guess at the structure, which DFT may not use (16 atoms): 23 s on 4 vCPUs (AMD EPYC).", "r²SCAN single point, 3 runs (16 atoms): from 9 s (36 k-points) to 29 s (200 k-points) on 4 vCPUs (AMD EPYC), summing to 61 s.", "r²SCAN relaxation (16 atoms, 48 k-points, 5 steps): 23 s on 4 vCPUs (AMD EPYC).", "r²SCAN single point with band energies (16 atoms, 48 k-points, bands at 92 k-points): 10 s on 16 vCPUs (AMD EPYC).", "r²SCAN single point with band energies (16 atoms, 48 k-points, bands at 20 k-points): 19 s on 4 vCPUs (AMD EPYC).", "r²SCAN+SOC single point with band energies (16 atoms, 36 k-points, bands at 15 k-points): 12 s on 16 vCPUs (AMD EPYC).", "Together these used 14 vCPU-minutes."]}}